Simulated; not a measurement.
{"formula": "La2MgSnN", "space_group": "P4/mmm", "property": "electric field gradients and quadrupole couplings", "method": {"name": "r²SCAN", "program": "dft", "known_error": "In our tests on 74 crystals, 83 quadrupole couplings of various elements lay typically 10% from the measured ones, and within 25% four times in five, though small ones can be far off."}, "notes": ["The gradients are for atoms at rest. Vzz is the tensor's principal value of largest size. A coupling is the size of eQVzz/h, for the isotope's tabulated quadrupole moment Q (Stone, IAEA, INDC(NDS)-0833, 2021).", "Spin–orbit coupling is left out, which can move the gradients at and beside Sn. In our tests it moved some heavy elements' by next to nothing, and Bi's in Bi₂Se₃ by over half."], "caution": "Some of these results are doubtful; see the notes after them.", "structure": {"cell": {"a": 5.153, "c": 4.489}, "sites": [["La", "2e", 0, 0.5, 0.5], ["Mg", "1a", 0, 0, 0], ["Sn", "1c", 0.5, 0.5, 0], ["N", "1b", 0, 0, 0.5]], "relaxed_in": "r²SCAN", "starting_structure": "a calculated one from the Alexandria database"}, "values": {"sites": {"La": {"Vzz_1e21_V_per_m2": -22.7, "asymmetry": 0.09, "isotope": "139La", "quadrupole_coupling_size_MHz": 113, "highest_NQR_line_MHz": 24.3}, "Mg": {"Vzz_1e21_V_per_m2": -2.82, "asymmetry": 0.0, "isotope": "25Mg", "quadrupole_coupling_size_MHz": 13.6, "highest_NQR_line_MHz": 4.08}, "Sn": {"Vzz_1e21_V_per_m2": -11.6, "asymmetry": 0.0}, "N": {"Vzz_1e21_V_per_m2": 4.88, "asymmetry": 0.0, "Vzz_axis": "along c (towards a neighbouring Mg)", "isotope": "14N", "quadrupole_coupling_size_MHz": 2.41, "highest_NQR_line_MHz": 1.81}}}, "ground_state": {"method": "r²SCAN", "program": "dft", "energy_above_hull_meV_per_atom": 54, "magnetic_order": "none"}, "notes_on_the_results": {"notes": ["By Löwdin's projections, N's p orbital along the axis of Vzz holds 1.40 electrons, and the two across it 1.47 each on average. These counts move charge from anions to cations, so they compare only between sites with like neighbours, and to about 0.03 electron. In our tests an imbalance of under 0.2 electron followed the gradient poorly.", "At La, Mg and Sn, a coarser mesh of k-points may change the gradient by up to a quarter, or by 0.04 × 10²¹ V/m² where it is small."]}, "run_times": {"this_property": ["r²SCAN single point with electric field gradients, 2 runs (5 atoms): 17 s (1,568 k-points) and 27 s (3,146 k-points) on 4 vCPUs (AMD EPYC).", "r²SCAN single point (5 atoms, 700 k-points): 12 s on 4 vCPUs (AMD EPYC).", "Together these used 3.7 vCPU-minutes."]}}